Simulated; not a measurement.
{"material": "amorphous Ga₅₀Sn₂₃Zn₁₈Zr₉ oxide", "family": "amorphous oxide semiconductors", "design": {"base": "Ga", "second": "Zn", "second_percent": 18, "third": "Sn", "third_percent": 23, "fourth": "Zr", "fourth_percent": 9}, "nominal_atomic_percent": {"Ga": 19.46, "O": 61.09, "Sn": 8.95, "Zn": 7.0, "Zr": 3.5}, "method": "One cell of this glass, which learned potentials quenched from the melt and DFT then relaxed. One cell's values scatter about the glass's. Springs kept the hot anions from pairing. So fast a quench leaves more disorder than a real glass has, and the composition may really crystallise or unmix. VASP then calculated the cells in r²SCAN+rVV10 at one k-point, without spin. A learned potential proposes how the ions follow a strain or a field, and directions in which it slides are pinned. That can leave one cell's modulus a fifth too high. The moduli are Voigt's averages, an upper bound. Neighbours are counted within 1.32 times the cation's usual distance to its three nearest anions, and their means are over the cations. The mean bond length averages each kind of bond's median. The formation energy is from the elements' crystals and molecules, with no correction. The electrons' responses are plain r²SCAN's. The spectrum is of independent electrons on a finer mesh, with the empty bands raised by HSE06's shift. Tauc's line is fitted where α is 30,000 to 200,000 per cm, and no gap is given where it ends well below the cells' lowest transitions. The index is at 633 nm, from ε∞ in a finite field, with that spectrum's dispersion.", "check_against_measurements": {"summary": "Against measurements on dense films and bulk glasses of oxides and oxynitrides, this method's mean error, and its root-mean-square error in a change, were: density 1% low and 5% (45 cases); Young's modulus 18% low and 21% (29 cases); index 1% high and 3% (34 cases); dielectric constant κ 3% low and 37% (76 cases); Tauc gap 13% low and 23% (31 cases, and 1 with no value). Over amorphous materials of all sorts, they were 1% high and 2% for 50 bond lengths, and 1% high and 13% for 53 coordination numbers. No formation energy or thermal conductivity was compared.", "properties": {"density": {"bar": "met", "least_change_taken_as_resolved": "12%"}, "Young's modulus": {"bar": "missed, with an error in a change of 21% (23% among films), against a bar of 11% and 64% for predicting no change", "least_change_taken_as_resolved": "26%"}, "refractive index": {"bar": "missed, with an error in a change of 4.1% among films, against a bar of 3.5% and 19% for predicting no change", "least_change_taken_as_resolved": "7%"}, "dielectric constant κ": {"bar": "missed, with an error in a change of 37% (45% among films), against a bar of 15% and 90% for predicting no change", "least_change_taken_as_resolved": "57%"}, "mean bond length": {"bar": "missed, with an error in a change of 2.7% among films, against a bar of 2% and 22% for predicting no change", "least_change_taken_as_resolved": "4%"}, "mean coordination number": {"bar": "missed, with an error in a change of 13% (15% among films), against a bar of 10% and 69% for predicting no change", "least_change_taken_as_resolved": "17%"}}}, "atoms_in_the_cell": {"Ga": 20, "O": 61, "Sn": 9, "Zn": 7, "Zr": 3}, "density_g_per_cm3": 5.495, "youngs_modulus_gpa": 110.95, "mean_coordination": 4.821, "mean_bond_length_angstrom": 1.971, "formation_energy_ev_per_atom": -2.004, "bulk_modulus_gpa": 104.773, "shear_modulus_gpa": 41.915, "failures": [], "structure_from_the_learned_potential": {"cubic_cell_side_angstrom": 10.817, "positions_angstrom": {"Ga": [[7.754, 2.882, 4.197], [0.195, 7.48, 6.17], [9.124, 3.136, 9.084], [4.224, 0.432, 8.656], [1.542, 8.68, 1.531], [7.495, 10.276, 2.746], [6.134, 2.928, 9.814], [6.813, 8.939, 7.322], [6.671, 5.782, 7.436], [9.57, 9.83, 8.363], [3.527, 6.009, 1.971], [7.953, 7.739, 4.75], [2.696, 2.845, 9.85], [1.197, 4.526, 7.652], [4.284, 10.438, 2.399], [1.79, 6.745, 9.969], [9.65, 0.53, 0.384], [6.319, 2.568, 6.991], [0.396, 6.838, 3.574], [9.765, 6.565, 8.617]], "O": [[5.978, 0.287, 3.416], [10.508, 10.518, 9.777], [3.725, 1.858, 4.628], [7.845, 4.676, 4.558], [10.79, 7.852, 2.112], [8.748, 4.66, 10.025], [0.028, 0.539, 1.759], [4.936, 6.693, 3.364], [5.962, 3.484, 3.417], [8.068, 9.095, 6.004], [0.299, 5.639, 6.432], [3.349, 4.149, 2.406], [9.251, 2.256, 10.714], [2.516, 10.171, 1.735], [1.224, 2.641, 3.094], [4.86, 1.463, 7.207], [4.878, 9.574, 9.261], [8.03, 10.573, 0.959], [6.156, 4.922, 9.148], [5.488, 9.402, 1.443], [5.694, 1.07, 9.867], [7.445, 2.599, 8.441], [9.114, 7.391, 10.061], [1.326, 7.937, 4.811], [1.259, 5.229, 3.532], [3.92, 9.735, 4.163], [6.616, 6.741, 5.552], [1.461, 2.794, 0.396], [2.699, 4.183, 8.648], [9.685, 7.013, 4.766], [2.677, 7.548, 2.593], [5.987, 4.299, 6.519], [4.369, 3.42, 10.567], [9.568, 2.668, 5.124], [2.098, 5.732, 0.689], [6.954, 1.649, 5.49], [8.836, 0.101, 3.832], [8.761, 2.576, 2.642], [6.703, 7.952, 10.668], [3.6, 7.255, 6.287], [10.603, 3.127, 8.012], [0.637, 0.663, 4.977], [6.012, 7.43, 8.019], [4.904, 6.065, 0.793], [1.477, 8.459, 10.528], [10.18, 4.977, 1.575], [3.764, 4.957, 4.988], [7.746, 9.781, 8.713], [6.704, 3.153, 0.762], [7.484, 8.403, 3.095], [3.376, 6.901, 9.093], [7.73, 5.902, 1.445], [1.571, 3.219, 6.202], [10.362, 8.233, 7.696], [2.716, 1.056, 9.541], [9.62, 0.469, 7.189], [5.296, 9.687, 6.584], [2.751, 9.891, 7.874], [3.978, 1.355, 1.756], [8.547, 5.784, 7.453], [0.554, 5.787, 9.027]], "Sn": [[4.047, 8.341, 7.859], [4.936, 3.037, 1.747], [8.546, 3.912, 1.107], [2.58, 3.492, 4.477], [1.185, 4.235, 1.733], [10.352, 1.419, 3.485], [5.733, 5.142, 4.643], [0.078, 1.859, 6.439], [3.395, 7.842, 4.473]], "Zn": [[9.593, 6.832, 0.974], [1.628, 10.134, 9.441], [7.4, 6.196, 10.099], [1.951, 1.188, 1.47], [4.359, 5.375, 9.725], [9.337, 5.056, 5.707], [8.426, 0.176, 5.69]], "Zr": [[4.945, 0.474, 5.218], [6.252, 7.354, 1.663], [6.466, 9.969, 10.44]]}}, "structure_relaxed_by_dft": {"cubic_cell_side_angstrom": 10.802, "positions_angstrom": {"Ga": [[7.738, 2.881, 4.19], [0.195, 7.46, 6.168], [9.122, 3.139, 9.066], [4.207, 0.43, 8.634], [1.515, 8.683, 1.54], [7.479, 10.27, 2.741], [6.127, 2.939, 9.795], [6.808, 8.915, 7.312], [6.667, 5.762, 7.415], [9.552, 9.798, 8.357], [3.523, 6.004, 1.962], [7.952, 7.716, 4.743], [2.69, 2.842, 9.84], [1.212, 4.511, 7.64], [4.279, 10.437, 2.4], [1.776, 6.741, 9.958], [9.636, 0.539, 0.382], [6.315, 2.557, 6.98], [0.402, 6.83, 3.574], [9.742, 6.527, 8.619]], "O": [[5.962, 0.309, 3.408], [10.492, 10.51, 9.763], [3.733, 1.874, 4.596], [7.835, 4.683, 4.538], [10.748, 7.856, 2.124], [8.735, 4.674, 10.002], [0.032, 0.516, 1.762], [4.931, 6.695, 3.361], [5.953, 3.487, 3.408], [8.079, 9.071, 6.003], [0.328, 5.616, 6.409], [3.344, 4.142, 2.406], [9.247, 2.273, 10.71], [2.517, 10.156, 1.739], [1.218, 2.634, 3.091], [4.836, 1.464, 7.184], [4.842, 9.555, 9.27], [8.008, 10.576, 0.952], [6.14, 4.895, 9.13], [5.487, 9.395, 1.454], [5.679, 1.078, 9.845], [7.453, 2.582, 8.423], [9.093, 7.395, 10.046], [1.332, 7.939, 4.813], [1.258, 5.211, 3.539], [3.915, 9.721, 4.165], [6.597, 6.74, 5.553], [1.445, 2.791, 0.393], [2.73, 4.18, 8.627], [9.678, 6.987, 4.764], [2.653, 7.532, 2.593], [5.965, 4.284, 6.497], [4.357, 3.415, 10.562], [9.573, 2.696, 5.143], [2.096, 5.714, 0.683], [6.947, 1.635, 5.476], [8.82, 0.12, 3.828], [8.766, 2.589, 2.643], [6.684, 7.946, 10.653], [3.601, 7.237, 6.285], [10.616, 3.115, 8.014], [0.637, 0.649, 4.968], [6.003, 7.407, 8.023], [4.909, 6.047, 0.785], [1.454, 8.455, 10.519], [10.175, 4.978, 1.566], [3.755, 4.972, 4.976], [7.723, 9.772, 8.71], [6.701, 3.153, 0.764], [7.474, 8.396, 3.093], [3.366, 6.9, 9.085], [7.717, 5.898, 1.457], [1.591, 3.195, 6.199], [10.352, 8.205, 7.701], [2.691, 1.049, 9.521], [9.611, 0.465, 7.186], [5.292, 9.674, 6.581], [2.733, 9.871, 7.84], [3.97, 1.355, 1.721], [8.547, 5.744, 7.426], [0.554, 5.754, 9.02]], "Sn": [[4.041, 8.328, 7.851], [4.93, 3.034, 1.744], [8.536, 3.924, 1.107], [2.575, 3.499, 4.471], [1.186, 4.226, 1.735], [10.345, 1.421, 3.48], [5.723, 5.143, 4.634], [0.093, 1.84, 6.442], [3.387, 7.827, 4.472]], "Zn": [[9.569, 6.837, 0.979], [1.62, 10.117, 9.423], [7.372, 6.203, 10.066], [1.946, 1.173, 1.439], [4.334, 5.355, 9.697], [9.356, 5.003, 5.684], [8.412, 0.168, 5.692]], "Zr": [[4.93, 0.475, 5.214], [6.24, 7.351, 1.667], [6.444, 9.966, 10.426]]}}, "run_times": ["melt and quench on the learned potential PET-MAD-S 1.6, 6 runs (98 to 103 atoms): 4,525 to 9,113 s each on 4 vCPUs (AMD EPYC, Intel Xeon).", "r²SCAN+rVV10 relaxation in VASP, 6 runs (98 to 103 atoms): 784 to 3,200 s each on 16 vCPUs (AMD EPYC, Intel Xeon).", "r²SCAN response to a field in VASP, 4 runs (100 to 103 atoms): 1,303 to 3,096 s each on 16 vCPUs (AMD EPYC, Intel Xeon).", "r²SCAN+rVV10 force constants in VASP, 4 runs (100 to 103 atoms): 1,467 to 2,631 s each on 16 vCPUs (AMD EPYC, Intel Xeon).", "r²SCAN+rVV10 elastic constants in VASP, 6 runs (98 to 103 atoms): 2,213 to 3,501 s each on 16 vCPUs (AMD EPYC, Intel Xeon).", "HSE06 levels in VASP, 4 runs (100 to 103 atoms): 320 to 385 s each on 16 vCPUs (AMD EPYC).", "r²SCAN optical spectrum in VASP, 4 runs (100 to 103 atoms): 1,271 to 2,025 s each on 16 vCPUs (Intel Xeon)."]}